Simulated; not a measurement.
{"formula": "Gd2V2O7", "space_group": "Fd-3m", "property": "phonon spectrum", "method": {"name": "harmonic phonons by finite displacements in r²SCAN+U", "program": "Our DFT code for the forces and phonopy 4.13 for the interpolation, with our own scripts for the force constants and sums", "known_error": "In our tests of r²SCAN, 11 of 136 crystals with a measured structure had an imaginary mode, and in 7 crystals whose lowest mode was at 20i to 73i cm⁻¹, VASP's lay within 9 cm⁻¹ of it."}, "notes": ["The force constants are from frozen waves at 5 distinct wavevectors, on a superlattice that is at least 14 Å across.", "Its magnetic state has less symmetry than its space group, as has any distortion that comes with it, which can split modes, and where it makes two kinds of one named point, the softer is listed.", "The zone's boundary is listed only where a wave doubles the cell.", "The forces are those of its calculated ferrimagnetic order at 0 K.", "A negative frequency is an imaginary one.", "The remaining notes are on the crystal's structure and ground state.", "In our tests on oxides, the gap in r²SCAN with a U missed measured ones by 0.5 eV on average, and was about as often too wide as too narrow.", "r²SCAN+U can choose the wrong magnetic order, or give one to a crystal that really has none."], "caution": "Some of these results are doubtful; see the notes after them.", "structure": {"origin_choice": 2, "cell": {"a": 10.087}, "sites": [["Gd", "16c", 0, 0, 0], ["V", "16d", 0.5, 0.5, 0.5], ["O", "8a", 0.125, 0.125, 0.125], ["O", "48f", 0.4221, 0.125, 0.125]], "relaxed_in": "r²SCAN+U (U = 1 eV on V)", "starting_structure": "a calculated one from the Alexandria database"}, "values": {"has_imaginary_modes": true, "most_imaginary_frequency_cm-1": -324, "most_imaginary_at": "X", "highest_frequency_cm-1": 744, "optical_frequencies_at_gamma_cm-1": [-275, -248, -216, -25, 40, 40, 41, 42, 55, 85, 85, 99, 102, 106, 128, 129, 131, 156, 157, 159, 239, 239, 264, 278, 279, 279, 301, 303, 304, 305, 307, 314, 314, 315, 323, 323, 324, 336, 340, 340, 340, 440, 442, 442, 442, 442, 443, 445, 467, 467, 518, 520, 521, 522, 561, 561, 561, 587, 588, 589, 723, 724, 725], "frequencies_at_zone_boundary_cm-1": {"X": [-324, -289, -230, -209, -164, -125, 53, 59, 60, 68, 69, 83, 84, 84, 84, 89, 128, 129, 177, 180, 182, 185, 216, 218, 238, 239, 250, 252, 259, 260, 281, 283, 294, 294, 330, 330, 338, 341, 342, 345, 378, 382, 406, 409, 414, 415, 422, 424, 435, 436, 456, 461, 467, 468, 473, 473, 548, 549, 587, 589, 592, 592, 684, 685, 739, 742], "L": [-314, -214, -179, -162, -146, 48, 56, 63, 63, 67, 72, 74, 77, 79, 81, 100, 130, 131, 171, 210, 212, 212, 213, 218, 224, 231, 243, 243, 262, 264, 276, 285, 297, 302, 303, 304, 304, 333, 334, 342, 368, 391, 394, 405, 414, 415, 433, 445, 445, 455, 456, 458, 474, 478, 479, 530, 530, 559, 568, 591, 593, 594, 640, 729, 730, 737]}, "dispersion_cm-1": {"(ζ, 0, 0)": {"ζ = 0": [-275, -248, -216, -25, 0, 0, 0, 40, 40, 41, 42, 55, 85, 85, 99, 102, 106, 128, 129, 131, 156, 157, 159, 239, 239, 264, 278, 279, 279, 301, 303, 304, 305, 307, 314, 314, 315, 323, 323, 324, 336, 340, 340, 340, 440, 442, 442, 442, 443, 443, 445, 467, 467, 518, 520, 521, 522, 561, 561, 561, 587, 588, 589, 723, 724, 725], "ζ = 1/2*": [-324, -278, -224, -83, -65, 34, 45, 54, 55, 69, 73, 85, 86, 92, 96, 97, 114, 132, 136, 158, 169, 179, 220, 222, 225, 233, 250, 253, 271, 282, 285, 291, 295, 295, 315, 320, 332, 332, 334, 341, 352, 378, 380, 415, 432, 433, 436, 437, 449, 449, 450, 452, 472, 489, 497, 505, 515, 550, 553, 571, 588, 595, 602, 723, 734, 736], "ζ = 2/3*": [-333, -293, -206, -147, -126, -50, 50, 57, 58, 61, 75, 78, 81, 87, 91, 93, 131, 134, 144, 178, 182, 186, 205, 206, 216, 232, 254, 272, 276, 277, 279, 280, 282, 283, 314, 325, 337, 339, 339, 346, 358, 394, 396, 407, 428, 429, 431, 434, 441, 452, 454, 456, 466, 473, 478, 492, 548, 551, 561, 587, 593, 597, 605, 718, 738, 739], "ζ = 1": [-324, -289, -230, -209, -164, -125, 53, 59, 60, 68, 69, 83, 84, 84, 84, 89, 128, 129, 177, 180, 182, 185, 216, 218, 238, 239, 250, 252, 259, 260, 281, 283, 294, 294, 330, 330, 338, 341, 342, 345, 378, 382, 406, 409, 414, 415, 422, 424, 435, 436, 456, 461, 467, 468, 473, 473, 548, 549, 587, 589, 592, 592, 684, 685, 739, 742]}, "(ζ, ζ, 0)": {"ζ = 0": [-275, -248, -216, -25, 0, 0, 0, 40, 40, 41, 42, 55, 85, 85, 99, 102, 106, 128, 129, 131, 156, 157, 159, 239, 239, 264, 278, 279, 279, 301, 303, 304, 305, 307, 314, 314, 315, 323, 323, 324, 336, 340, 340, 340, 440, 442, 442, 442, 443, 443, 445, 467, 467, 518, 520, 521, 522, 561, 561, 561, 587, 588, 589, 723, 724, 725], "ζ = 1/2*": [-321, -258, -190, -114, -98, -67, 48, 52, 57, 68, 77, 80, 83, 84, 89, 96, 130, 135, 161, 167, 186, 204, 211, 212, 223, 243, 245, 250, 255, 265, 285, 293, 297, 308, 311, 313, 327, 328, 338, 350, 358, 381, 390, 400, 404, 420, 434, 435, 450, 455, 462, 467, 469, 476, 492, 494, 526, 546, 565, 585, 593, 597, 635, 730, 736, 737], "ζ = 7/12*": [-323, -255, -154, -150, -131, -97, 29, 52, 59, 63, 74, 77, 82, 83, 85, 93, 131, 134, 170, 175, 195, 199, 206, 208, 217, 233, 243, 259, 263, 272, 278, 287, 291, 306, 310, 314, 330, 333, 336, 358, 363, 376, 382, 403, 410, 420, 432, 435, 446, 451, 465, 468, 468, 471, 482, 492, 514, 545, 574, 591, 593, 596, 659, 732, 732, 736], "ζ = 1": [-304, -304, -227, -227, -139, -139, 59, 59, 68, 68, 73, 73, 83, 83, 86, 86, 128, 128, 178, 178, 183, 183, 217, 217, 239, 239, 251, 251, 260, 260, 282, 282, 294, 294, 330, 330, 339, 339, 343, 343, 380, 380, 407, 407, 414, 414, 424, 424, 436, 436, 458, 458, 468, 468, 473, 473, 549, 549, 588, 588, 592, 592, 685, 685, 741, 741]}, "(ζ, ζ, ζ)": {"ζ = 0": [-275, -248, -216, -25, 0, 0, 0, 40, 40, 41, 42, 55, 85, 85, 99, 102, 106, 128, 129, 131, 156, 157, 159, 239, 239, 264, 278, 279, 279, 301, 303, 304, 305, 307, 314, 314, 315, 323, 323, 324, 336, 340, 340, 340, 440, 442, 442, 442, 443, 443, 445, 467, 467, 518, 520, 521, 522, 561, 561, 561, 587, 588, 589, 723, 724, 725], "ζ = 5/24*": [-281, -261, -234, -33, 19, 37, 41, 44, 50, 55, 58, 84, 86, 88, 94, 106, 124, 133, 135, 159, 164, 167, 240, 241, 245, 249, 257, 258, 258, 287, 288, 296, 305, 307, 312, 312, 327, 328, 331, 333, 345, 368, 368, 393, 426, 428, 435, 440, 446, 446, 453, 461, 462, 504, 506, 507, 544, 546, 555, 560, 591, 593, 595, 726, 728, 737], "ζ = 1/4*": [-279, -264, -238, -57, -37, 42, 43, 46, 53, 55, 63, 84, 85, 85, 90, 106, 133, 135, 138, 167, 171, 173, 240, 241, 241, 251, 251, 252, 259, 284, 285, 295, 304, 306, 313, 313, 324, 329, 330, 333, 349, 377, 377, 406, 421, 422, 435, 445, 447, 447, 456, 460, 461, 500, 502, 512, 540, 542, 560, 560, 592, 594, 598, 727, 728, 741], "ζ = 1/2": [-278, -214, -191, -189, -173, 47, 62, 62, 65, 69, 74, 78, 81, 81, 82, 105, 130, 132, 172, 212, 213, 217, 218, 219, 225, 231, 243, 243, 263, 266, 276, 285, 296, 303, 304, 305, 306, 332, 333, 341, 369, 391, 394, 407, 415, 415, 432, 445, 446, 456, 456, 457, 473, 478, 479, 530, 531, 559, 566, 590, 594, 595, 641, 728, 730, 739]}}, "density_of_states": {"bin_width_cm-1": 40, "percent_of_modes": [1, 9, 6, 4, 5, 5, 8, 8, 7, 4, 8, 9, 3, 3, 5, 1, 1, 1, 4], "percent_imaginary": 8.7}, "mean_frequency_cm-1": null, "zero_point_energy_meV_per_atom": null, "vibrational_entropy_J_per_K_mol_atoms": null, "isochoric_heat_capacity_J_per_K_mol_atoms": null}, "ground_state": {"method": "r²SCAN+U", "program": "our DFT code", "energy_above_hull_meV_per_atom": 61, "magnetic_order": "ferrimagnetic", "kind_of_order_is_decided_in_this_method": false}, "notes_on_the_results": {"notes": ["No Born charges could be had, so the LO–TO splitting is left out near Γ, and the top of each band of modes may be too low. So may the highest frequency, and any gap between the bands may be too wide or not be real.", "There are imaginary modes at 5 of the 5 wavevectors that were calculated. The lowest calculated mode is 324i cm⁻¹ at X. It has 86% of its kinetic energy on O and 14% on V. O moves furthest. So the crystal, as calculated, would distort at 0 K.", "The sums over the modes don't count as values, since they need every mode to be real. With every imaginary mode, which is 8.7% of all, taken as a real one of the same size, the sums over the zone give a mean frequency of 320 cm⁻¹, a zero-point energy of 59.4 meV per atom, and at 298 K an entropy of 22.7 and a heat capacity of 19.9 J/(K·mol of atoms).", "The dispersion's lines are in the reciprocal axes of the conventional cell, and run from Γ up to the wave that doubles the primitive cell. A point with * is interpolated, which is least sure for the lowest branches, and can make a real mode imaginary. A mode with * that lies below the lowest calculated one may be the interpolation's own error. The moments make some equivalent directions unlike. Each line is only one of those, and its indices don't say which. Without the LO–TO splitting, its longitudinal modes may be too low at ζ = 0, and any interpolated point is less sure.", "The remaining notes are on the crystal's structure and ground state.", "Learned potentials relaxed some other structures of this formula and put them higher, and DFT didn't calculate them, so one may still be lower.", "The magnetic order is undecided, since the lowest states are too close to rank with confidence."]}, "run_times": {"this_property": ["Our DFT code, r²SCAN+U single point, 94 runs (spin-polarised): from 37 s (22 atoms, 6×6×6 k-mesh) to 10 min (44 atoms, 108 k-points) on 16 vCPUs (AMD EPYC), summing to 9.0 h.", "Our DFT code, PBEsol+U single point, 5 runs (22 atoms, spin-polarised): from 12 s (3×3×3 k-mesh, light settings) to 45 s (144 k-points) on 4 vCPUs (AMD EPYC), summing to 1.9 min.", "Our DFT code, PBEsol+U single point (22 atoms, 6×6×6 k-mesh, spin-polarised): 27 s on 16 vCPUs (AMD EPYC).", "Our DFT code, PBEsol+U search for the lowest filling of the orbitals, 2 runs (22 atoms, 2×2×2 k-mesh, spin-polarised, light settings): 14 s to 2.5 min each on 4 vCPUs (AMD EPYC).", "Our DFT code, PBEsol+U relaxation (22 atoms, 4×4×4 k-mesh, spin-polarised, 5 steps): 22 s on 16 vCPUs (AMD EPYC).", "Our DFT code, PBEsol+U single point with band energies, 3 runs (22 atoms, 144 k-points, spin-polarised): from 21 s (bands at 19 k-points) to 36 s (bands at 99 k-points) on 16 vCPUs (AMD EPYC), summing to 92 s.", "Our DFT code, PBEsol+U DFPT permittivity and Born charges with their ground state (22 atoms, 144 k-points, 288-point k-mesh for the field's response in a reduced basis, spin-polarised): 7.1 min on 32 vCPUs (AMD EPYC).", "phonopy, phonon spectrum and thermal properties from given force constants (22 atoms): 4 s on 4 vCPUs (AMD EPYC).", "phonopy, phonon density of states from given force constants (22 atoms): 3 s on 4 vCPUs (AMD EPYC).", "phonopy, phonon dispersion from given force constants (22 atoms): 3 s on 4 vCPUs (AMD EPYC).", "Together these used 149 vCPU-hours."]}}